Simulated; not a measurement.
{"series": "Cr adatoms at steps of Cu", "what_changes": "the step", "about": "These values are gathered from the members' own records, and the series may have further members that aren't given here. A pair of members is compared in the methods that have both. The methods disagree on it if two put it in opposite orders, each by more than any stated margin, and it's otherwise too close to tell if one is within that margin. Signs are counted likewise. A percentage is null where the mean size is within the margin. Agreement between methods doesn't show that they're right.", "quantities": [{"quantity": "barrier for hopping along the step's foot, in eV", "methods_and_checks": ["Plane-wave PAW in the DFT code. Sites and paths were searched on a learned potential that was corrected to each member's first method, and were converged in every semilocal one, while any hybrid's values are single points. The steps lie only four to six rows apart, and wider terraces weren't tried. That, the slab's thinness and its k-mesh can each move a small value by a large part of itself. A barrier for hopping is the highest saddle on the lowest route that was found from the adatom's lowest site to a copy of it, less that site's energy. Against 5 measured barriers along steps, r²SCAN+rVV10's median error is 35% (0.27 eV), and against 10 measured Ehrlich–Schwoebel barriers it is 0.15 eV (120% of their mean size), with 0.68 eV the worst. PBEsol's are 39% and 136%, and RPBE's 30% and 98%. Always guessing the median measured value would err by 18% and 0.05 eV (44%), so both miss our marks. It was noticed afterwards that one measured descent probably counts from a trap at the step's brink. Counted so, r²SCAN+rVV10's median error falls to 0.10 eV (85%), which still misses. Real steps have kinks, at which descent can be easier."], "members": [{"member": "a B step (with a triangular microfacet) of Cu(111)", "r²SCAN+rVV10": 0.203, "PBEsol": 0.224, "RPBE": 0.196}, {"member": "a close-packed step of Cu(100)", "r²SCAN+rVV10": 0.246, "PBEsol": 0.282, "RPBE": 0.233}, {"member": "an A step (with a square microfacet) of Cu(111)", "r²SCAN+rVV10": 0.195, "PBEsol": 0.237, "RPBE": 0.201}], "agreement": {"margin": 0.02, "all methods": {"on_each_member's_sign": {"agree": 3, "disagree": 0}, "on_each_pair's_order": {"agree": 2, "disagree": 0, "too_close_to_tell": 1}}, "PBEsol against r²SCAN+rVV10": {"on_each_member's_sign": {"agree": 3, "disagree": 0}, "on_each_pair's_order": {"agree": 2, "disagree": 0, "too_close_to_tell": 1}, "mean_difference": 0.033, "mean_absolute_difference_as_percent_of_the_mean_size": 15.4, "mean_absolute_difference_in_changes_between_members_as_percent_of_their_mean_size": 41.2}, "RPBE against r²SCAN+rVV10": {"on_each_member's_sign": {"agree": 3, "disagree": 0}, "on_each_pair's_order": {"agree": 2, "disagree": 0, "too_close_to_tell": 1}, "mean_difference": -0.00467, "mean_absolute_difference_as_percent_of_the_mean_size": 4.0, "mean_absolute_difference_in_changes_between_members_as_percent_of_their_mean_size": 37.3}}}, {"quantity": "Ehrlich–Schwoebel barrier, by a hop, in eV", "methods_and_checks": ["Plane-wave PAW in the DFT code. Sites and paths were searched on a learned potential that was corrected to each member's first method, and were converged in every semilocal one, while any hybrid's values are single points. The steps lie only four to six rows apart, and wider terraces weren't tried. That, the slab's thinness and its k-mesh can each move a small value by a large part of itself. An Ehrlich–Schwoebel barrier is the descent's saddle less that of the terrace's hop. Against 5 measured barriers along steps, r²SCAN+rVV10's median error is 35% (0.27 eV), and against 10 measured Ehrlich–Schwoebel barriers it is 0.15 eV (120% of their mean size), with 0.68 eV the worst. PBEsol's are 39% and 136%, and RPBE's 30% and 98%. Always guessing the median measured value would err by 18% and 0.05 eV (44%), so both miss our marks. It was noticed afterwards that one measured descent probably counts from a trap at the step's brink. Counted so, r²SCAN+rVV10's median error falls to 0.10 eV (85%), which still misses. Real steps have kinks, at which descent can be easier."], "members": [{"member": "a B step (with a triangular microfacet) of Cu(111)", "r²SCAN+rVV10": 0.541, "PBEsol": 0.575, "RPBE": 0.444}, {"member": "a close-packed step of Cu(100)", "r²SCAN+rVV10": 0.411, "PBEsol": 0.439, "RPBE": 0.327}, {"member": "an A step (with a square microfacet) of Cu(111)", "r²SCAN+rVV10": 0.598, "PBEsol": 0.634, "RPBE": 0.506}], "agreement": {"margin": 0.02, "all methods": {"on_each_member's_sign": {"agree": 3, "disagree": 0}, "on_each_pair's_order": {"agree": 3, "disagree": 0}}, "PBEsol against r²SCAN+rVV10": {"on_each_member's_sign": {"agree": 3, "disagree": 0}, "on_each_pair's_order": {"agree": 3, "disagree": 0}, "mean_difference": 0.0327, "mean_absolute_difference_as_percent_of_the_mean_size": 6.3, "mean_absolute_difference_in_changes_between_members_as_percent_of_their_mean_size": 4.3}, "RPBE against r²SCAN+rVV10": {"on_each_member's_sign": {"agree": 3, "disagree": 0}, "on_each_pair's_order": {"agree": 3, "disagree": 0}, "mean_difference": -0.091, "mean_absolute_difference_as_percent_of_the_mean_size": 17.6, "mean_absolute_difference_in_changes_between_members_as_percent_of_their_mean_size": 7.0}}}, {"quantity": "Ehrlich–Schwoebel barrier, by exchange, in eV", "methods_and_checks": ["Plane-wave PAW in the DFT code. Sites and paths were searched on a learned potential that was corrected to each member's first method, and were converged in every semilocal one, while any hybrid's values are single points. The steps lie only four to six rows apart, and wider terraces weren't tried. That, the slab's thinness and its k-mesh can each move a small value by a large part of itself. An Ehrlich–Schwoebel barrier is the descent's saddle less that of the terrace's hop. Against 5 measured barriers along steps, r²SCAN+rVV10's median error is 35% (0.27 eV), and against 10 measured Ehrlich–Schwoebel barriers it is 0.15 eV (120% of their mean size), with 0.68 eV the worst. PBEsol's are 39% and 136%, and RPBE's 30% and 98%. Always guessing the median measured value would err by 18% and 0.05 eV (44%), so both miss our marks. It was noticed afterwards that one measured descent probably counts from a trap at the step's brink. Counted so, r²SCAN+rVV10's median error falls to 0.10 eV (85%), which still misses. Real steps have kinks, at which descent can be easier."], "members": [{"member": "a B step (with a triangular microfacet) of Cu(111)", "r²SCAN+rVV10": 0.291, "PBEsol": 0.223, "RPBE": 0.193}, {"member": "a close-packed step of Cu(100)", "r²SCAN+rVV10": 0.344, "PBEsol": 0.219, "RPBE": 0.19}, {"member": "an A step (with a square microfacet) of Cu(111)", "r²SCAN+rVV10": 0.547, "PBEsol": 0.462, "RPBE": 0.389}], "agreement": {"margin": 0.02, "all methods": {"on_each_member's_sign": {"agree": 3, "disagree": 0}, "on_each_pair's_order": {"agree": 2, "disagree": 0, "too_close_to_tell": 1}}, "PBEsol against r²SCAN+rVV10": {"on_each_member's_sign": {"agree": 3, "disagree": 0}, "on_each_pair's_order": {"agree": 2, "disagree": 0, "too_close_to_tell": 1}, "mean_difference": -0.0927, "mean_absolute_difference_as_percent_of_the_mean_size": 23.5, "mean_absolute_difference_in_changes_between_members_as_percent_of_their_mean_size": 22.3}, "RPBE against r²SCAN+rVV10": {"on_each_member's_sign": {"agree": 3, "disagree": 0}, "on_each_pair's_order": {"agree": 2, "disagree": 0, "too_close_to_tell": 1}, "mean_difference": -0.137, "mean_absolute_difference_as_percent_of_the_mean_size": 34.7, "mean_absolute_difference_in_changes_between_members_as_percent_of_their_mean_size": 23.4}}}, {"quantity": "energy at the step's foot, from the terrace, in eV", "methods_and_checks": ["Plane-wave PAW in the DFT code. Sites and paths were searched on a learned potential that was corrected to each member's first method, and were converged in every semilocal one, while any hybrid's values are single points. The steps lie only four to six rows apart, and wider terraces weren't tried. That, the slab's thinness and its k-mesh can each move a small value by a large part of itself. It is negative where the step's foot binds the adatom more strongly than the terrace does. It wasn't checked against measurements."], "members": [{"member": "a B step (with a triangular microfacet) of Cu(111)", "r²SCAN+rVV10": -0.643, "PBEsol": -0.711, "RPBE": -0.557}, {"member": "a close-packed step of Cu(100)", "r²SCAN+rVV10": -0.538, "PBEsol": -0.556, "RPBE": -0.434}, {"member": "an A step (with a square microfacet) of Cu(111)", "r²SCAN+rVV10": -0.59, "PBEsol": -0.669, "RPBE": -0.514}], "agreement": {"margin": 0.02, "all methods": {"on_each_member's_sign": {"agree": 3, "disagree": 0}, "on_each_pair's_order": {"agree": 3, "disagree": 0}}, "PBEsol against r²SCAN+rVV10": {"on_each_member's_sign": {"agree": 3, "disagree": 0}, "on_each_pair's_order": {"agree": 3, "disagree": 0}, "mean_difference": -0.055, "mean_absolute_difference_as_percent_of_the_mean_size": 9.3, "mean_absolute_difference_in_changes_between_members_as_percent_of_their_mean_size": 58.1}, "RPBE against r²SCAN+rVV10": {"on_each_member's_sign": {"agree": 3, "disagree": 0}, "on_each_pair's_order": {"agree": 3, "disagree": 0}, "mean_difference": 0.0887, "mean_absolute_difference_as_percent_of_the_mean_size": 15.0, "mean_absolute_difference_in_changes_between_members_as_percent_of_their_mean_size": 26.7}}}, {"quantity": "adsorption energy at the step's foot, in eV", "methods_and_checks": ["Plane-wave PAW in the DFT code. Sites and paths were searched on a learned potential that was corrected to each member's first method, and were converged in every semilocal one, while any hybrid's values are single points. The steps lie only four to six rows apart, and wider terraces weren't tried. That, the slab's thinness and its k-mesh can each move a small value by a large part of itself. An adsorption energy is from the clean slab and the free atom, and is negative where the atom binds. Against 26 measured adsorption energies of metal atoms, nearly all on metals, r²SCAN+rVV10's median error is 26% (0.53 eV; always guessing the measured median gives 15%), and it binds too strongly in 21. That misses our mark of 10%."], "members": [{"member": "a B step (with a triangular microfacet) of Cu(111)", "r²SCAN+rVV10": -3.024, "PBEsol": -3.257, "RPBE": -2.44}, {"member": "a close-packed step of Cu(100)", "r²SCAN+rVV10": -2.983, "PBEsol": -3.227, "RPBE": -2.407}, {"member": "an A step (with a square microfacet) of Cu(111)", "r²SCAN+rVV10": -3.007, "PBEsol": -3.242, "RPBE": -2.424}], "agreement": {"margin": 0.02, "all methods": {"on_each_member's_sign": {"agree": 3, "disagree": 0}, "on_each_pair's_order": {"agree": 1, "disagree": 0, "too_close_to_tell": 2}}, "PBEsol against r²SCAN+rVV10": {"on_each_member's_sign": {"agree": 3, "disagree": 0}, "on_each_pair's_order": {"agree": 1, "disagree": 0, "too_close_to_tell": 2}, "mean_difference": -0.237, "mean_absolute_difference_as_percent_of_the_mean_size": 7.9, "mean_absolute_difference_in_changes_between_members_as_percent_of_their_mean_size": 26.8}, "RPBE against r²SCAN+rVV10": {"on_each_member's_sign": {"agree": 3, "disagree": 0}, "on_each_pair's_order": {"agree": 1, "disagree": 0, "too_close_to_tell": 2}, "mean_difference": 0.581, "mean_absolute_difference_as_percent_of_the_mean_size": 19.3, "mean_absolute_difference_in_changes_between_members_as_percent_of_their_mean_size": 19.5}}}]}